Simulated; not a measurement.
{"step": "Ru(CH2CHCH2)(CH2CHCH)* → Ru(CH2CHCH2)* + CH2CHCH*", "face": "Ru(0001)", "about": "Part of a network of reactions for the thermal atomic layer deposition of Ru on itself. The slab was cut from the crystal at rev-vdW-DF2's lattice (a = 2.711, c = 4.276 Å), and is 6.4 Å thick, with its lowest 50% of atoms held. In rev-vdW-DF2's tests of this slab with Cl, CO and an adatom, a finer k-mesh than the energies' moved an energy of adsorption by up to 0.01 eV (0.5%), a wider cell (where the site was the same) by 0.01 eV (0.6%), and more held layers by 0.07 eV (3.3%), where the percentages are of those energies' mean size.", "method": "Plane-wave PAW DFT in our DFT code. rev-vdW-DF2 made the structures and vibrations, from starts that learned potentials proposed, and r²SCAN+rVV10, optB88-vdW and RPBE are single points on those structures. optB88-vdW is close kin to rev-vdW-DF2, so their agreement shows little, and RPBE has no dispersion, so it binds large fragments too weakly. A star marks what is adsorbed. Each fragment is alone in its cell on a clean face, where a film that grows is crowded and rough. Energies are electronic, with no zero-point energy unless they say so. The slab is Ru64, with its lowest 32 atoms held, in a cell of 1.02 nm² by 25 Å, with a dipole correction. Its k-mesh is 2×2 shifted for structures and 3×3 shifted for energies, which are extrapolated from a Gaussian smearing of 0.2 eV. Each energy had a search for lower electronic states. rev-vdW-DF2's also tested for a magnet, and the other methods have spin only where it found one. Wavenumbers are with the slab held still, so by the reduced mass the stretch of a bond to one of its atoms is too low, by up to about half where that atom is much the lighter. Reactants and products are each at their lowest found, and apart, from runs that aren't among those timed here. Atoms count as bonded within 1.22 times the sum of their covalent radii plus 0.1 Å, and hollows of different stacking aren't told apart.", "search": "The learned potential PET-MAD began 32 scans, and refined the lowest, which it also tried at 24 other places. Another learned potential climbed from 32 copies of the lowest tops. DFT tried 2 of the lowest paths, and a lower one may exist. Moves between sites and conformers are taken to be faster than the step. One calculator jumped between all these structures, which is the likely cause of any warning on its trajectory's energy.", "known_errors": ["Against 15 barriers of small molecules on Ru, Rh, Ir and NiAl, derived from measurements (three are those of functionals that match molecular beams, one of them RPBE), the mean absolute error was 0.41 eV (46% of the mean size) in rev-vdW-DF2, 0.50 (55%) in r²SCAN+rVV10, 0.35 (39%) in optB88-vdW and 0.16 (18%) in RPBE. On average rev-vdW-DF2 put the 7 from the gas 0.56 eV (77%) too low, the 5 splittings on the surface 0.29 eV (31%) too low and the 3 recombinations 0.28 eV (22%) too high. In rev-vdW-DF2, 29 differences between them of over 0.2 eV (0.87 on average) were 58% off, and 86% had the right sign. So rev-vdW-DF2 missed our pass mark (0.2 eV and 25%, with differences under 50% off and 85% right in sign). RPBE met it. Trends between faces are barely tested. No measured case had a halogen, a precursor or a large ligand, or was on Mo or a silicide.", "In all 26 whole reactions that were checked against tabulated enthalpies (of metal halides, carbonyls and RuO₄), all four methods put the way from the gaseous precursor to the film too far uphill, by a mean 1.6 to 1.9 eV a molecule (47% to 57% of the mean size). Their spread doesn't show this error, and how it's shared among the steps is unknown.", "A random 162 steps were searched again on PET-MAD alone, about three times as hard and from another seed. In rev-vdW-DF2 its top was over 0.1 eV lower (about 14% of a typical barrier) in 24, and that much higher in 11. Only 10 of the lower ones were converged saddles that lead to the products, and those were at most 0.5 eV lower.", "As a test of the program alone, VASP made r²SCAN+rVV10 single points on the same structures for 1099 steps of smaller fragments without spin. Its barriers differed from our DFT code's by a mean 0.004 eV (0.6% of their mean size), and by at most 0.03."], "outcome": "The top is a saddle that was converged on DFT's forces, with a negative curvature along its mode. DFT relaxations from its two sides gave the structures before and after it. Those could stop at 0.05 eV/Å, so either may be a shelf and no true minimum.", "top_above_the_reactants_eV": {"rev-vdW-DF2": 0.51, "r²SCAN+rVV10": 0.58, "optB88-vdW": 0.47, "RPBE": 0.17, "range": "0.41 eV, 95% of their mean size (0.11 eV without RPBE)"}, "reaction_energy_eV": {"rev-vdW-DF2": 0.11, "r²SCAN+rVV10": 0.1, "optB88-vdW": 0.12, "RPBE": -0.29, "range": "0.41 eV, 265% of their mean size (0.02 eV without RPBE)", "signs": "differ, but only by RPBE's"}, "rates": {"about": "By transition-state theory, at kT/h over the highest in free energy of the top and the two sides, with no tunnelling, diffusion or count of equivalent paths. Where two fragments meet, a constant is per site, and is to be multiplied by both coverages. The adsorbate's atoms vibrate harmonically on a rigid slab, with imaginary modes and those under 50 cm⁻¹ raised to that, which understates the entropy of what is loosely bound.", "°C": [200, 300, 400], "forward": {"rev-vdW-DF2_zero_point_change_to_the_top_eV": 0.02, "rev-vdW-DF2_prefactor_over_the_top_at_300_°C_per_s": "5.2e+13", "log10_rate_constant_per_s": {"rev-vdW-DF2": [8.1, 9.1, 9.8], "r²SCAN+rVV10": [7.3, 8.5, 9.3], "optB88-vdW": [8.4, 9.4, 10.1], "RPBE": [11.7, 12.1, 12.4], "range": [4.4, 3.6, 3.1], "range_without_RPBE": [1.1, 0.9, 0.8]}}, "backward": {"rev-vdW-DF2_zero_point_change_to_the_top_eV": -0.01, "rev-vdW-DF2_prefactor_over_the_top_at_300_°C_per_s": "8.0e+12", "log10_rate_constant_per_s": {"rev-vdW-DF2": [8.7, 9.5, 10.0], "r²SCAN+rVV10": [7.8, 8.7, 9.4], "optB88-vdW": [9.2, 9.9, 10.3], "RPBE": [8.1, 8.9, 9.5], "range": [1.4, 1.2, 0.9], "range_without_RPBE": [1.4, 1.2, 0.9]}}}, "in_rev-vdW-DF2": {"apart": {"Ru(CH2CHCH2)(CH2CHCH)*": "Ru to 4 Ru; C to 3 Ru; H to 1 Ru; C to 1 Ru (×4)", "Ru(CH2CHCH2)*": "Ru to 3 Ru", "CH2CHCH*": "C to 3 Ru; C to 1 Ru; C to 2 Ru; H to 1 Ru"}, "along_the_path": {"before": {"eV_against_the_top_on_the_structures_mesh": -0.41, "parting_Ru1–C10_Å": 2.08, "bonded": "Ru to 3 Ru; C to 1 Ru (×2); C to 2 Ru; H to 1 Ru"}, "top": {"eV_against_the_top_on_the_structures_mesh": 0.0, "parting_Ru1–C10_Å": 2.82, "bonded": "Ru to 3 Ru; C to 2 Ru; C to 1 Ru; C to 3 Ru; H to 1 Ru"}, "after": {"eV_against_the_top_on_the_structures_mesh": -0.15, "parting_Ru1–C10_Å": 3.54, "bonded": "Ru to 3 Ru; C to 3 Ru; C to 1 Ru; C to 2 Ru; H to 1 Ru"}}, "at_the_top": {"bonds_to_the_slab_Å": {"Ru1–Ru(s)": [2.31, 2.56, 2.65], "C10–Ru(s)": [2.05, 2.39], "C12–Ru(s)": [2.2], "C14–Ru(s)": [2.28, 2.37, 2.48], "H15–Ru(s)": [1.96]}, "own_bonds_Å": {"Ru1–C2": 2.19, "Ru1–C5": 2.18, "C2–C5": 1.42, "Ru1–C7": 2.19, "C5–C7": 1.42, "C10–C12": 1.43, "C12–C14": 1.45, "C14–H15": 1.15}, "bader_charge_e": -0.48, "bader_charges_e": {"Ru1": 0.29, "C2": -0.16, "C5": -0.08, "C7": -0.14, "C10": -0.34, "C12": -0.1, "C14": -0.27}, "work_function_eV": {"clean": 5.3, "with_it": 4.22}, "d_band_centre_of_the_bonded_atoms_when_clean_eV": -1.46, "largest_move_of_a_slab_atom_Å": 0.12, "wavenumbers_cm-1": "106i 43 53 64 107 124 131 171 211 308 342 349 383 424 449 476 559 652 669 716 732 855 855 888 894 924 954 997 998 1050 1116 1191 1198 1201 1316 1351 1369 1440 1467 2393 2855 2899 3000 3004 3025 3058 3098 3104", "structure_Å": "Ru1 0.00 0.00 1.92; C2 -0.71 0.18 3.98; H3 -1.75 0.46 4.16; H4 0.04 0.86 4.40; C5 -0.37 -1.17 3.73; H6 -1.16 -1.91 3.61; C7 0.94 -1.46 3.26; H8 1.79 -0.89 3.63; H9 1.17 -2.47 2.91; C10 0.15 2.81 1.75; H11 1.07 3.12 2.29; C12 -1.03 3.48 2.20; H13 -0.95 4.30 2.92; C14 -2.35 3.01 1.81; H15 -2.47 1.88 1.97; H16 -3.20 3.51 2.32; Ru(s) -1.15 -0.81 0.08; Ru(s) 1.70 -0.78 0.04; Ru(s) 0.30 1.70 0.03; Ru(s) -1.08 3.97 0.05; Ru(s) -2.49 1.59 0.03; Ru(s) -3.80 3.94 0.03"}}, "run_times": ["a search for a fragment's poses with the learned potential PET-MAD (80 atoms): 571 s on 16 vCPUs (AMD EPYC).", "a search for a step's saddles with the learned potential PET-MAD (80 atoms): 1,116 s on 16 vCPUs (Intel Xeon).", "rev-vdW-DF2 search for a saddle and its ends in our DFT code, with the learned potential PET-MAD choosing the steps (80 atoms): 862 s on 16 vCPUs (Intel Xeon).", "rev-vdW-DF2 relaxation of a slab in our DFT code (64 atoms): 29 s on 16 vCPUs (AMD EPYC).", "rev-vdW-DF2 single point on a slab in our DFT code, with a search for lower electronic states, 3 runs (64 to 80 atoms): 18 to 1,283 s each on 16 vCPUs (AMD EPYC, Intel Xeon).", "r²SCAN+rVV10 single point on a slab in our DFT code, with a search for lower electronic states, 2 runs (64 to 80 atoms): 115 to 137 s each on 16 vCPUs (AMD EPYC).", "optB88-vdW single point on a slab in our DFT code, with a search for lower electronic states, 2 runs (64 to 80 atoms): 35 to 171 s each on 16 vCPUs (AMD EPYC, Intel Xeon).", "RPBE single point on a slab in our DFT code, with a search for lower electronic states, 2 runs (64 to 80 atoms): 31 to 156 s each on 16 vCPUs (AMD EPYC, Intel Xeon).", "searches for saddles and their ends with a learned potential, and not DFT (80 atoms): 13 s on one shared H100.", "rev-vdW-DF2 force constants of an adsorbate by finite differences in our DFT code, 3 runs (80 atoms): 402 to 727 s each on 16 vCPUs (AMD EPYC, Intel Xeon)."]}